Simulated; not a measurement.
{"formula": "NiNb2O6", "space_group": "P4_2/mnm", "property": "magnetic ground state among collinear orders", "method": {"name": "r²SCAN+U (U = 2.4 eV on Ni)", "program": "dft", "known_error": "On oxides and halides with a U in our tests, it told rightly whether a magnet has a net moment or is an antiferromagnet in 158 of 184, missed measured ordered moments by 0.3 μB on average, and gave an order to 10 of 11 that really have none. Its competing phases and elements may have used one too. Put on one zero, their energies agreed within 0.13 meV per atom in nine of ten, but about one magnetic run in fifty ended in another state."}, "notes": ["The moments are spins alone, and a site's is that within a sphere whose radius is about 0.4 of its atom's shortest bond.", "In our tests on oxides of divalent Mn or Ni, the gap in r²SCAN with a U was mostly too narrow, by up to 1.8 eV."], "caution": "Some of these results are doubtful; see the notes after them.", "values": {"magnetic_order": "antiferromagnetic", "kind_of_order_is_decided_in_this_method": true, "net_moment_μB_per_formula_unit": 0.0, "site_moments_μB": {"Ni": [1.7, -1.7]}, "list_of_orders": [{"order": "the ground state's order (spins opposed in half of the Ni–Ni pairs at 4.73 Å and half at 5.65 Å)", "energy_meV_per_magnetic_atom": -4.3}, {"order": "parallel spins", "energy_meV_per_magnetic_atom": 0}, {"order": "spins opposed in none of the Ni–Ni pairs at 4.73 Å and half at 5.65 Å", "energy_meV_per_magnetic_atom": 0.1}, {"order": "spins opposed in none of the Ni–Ni pairs at 4.73 Å and all at 5.65 Å", "energy_meV_per_magnetic_atom": 0.2}, {"order": "spins opposed in all of the Ni–Ni pairs at 4.73 Å and half at 5.65 Å", "energy_meV_per_magnetic_atom": 0.3}]}, "structure": {"cell": {"a": 4.733, "c": 9.098}, "sites": [["Ni", "2a", 0, 0, 0], ["Nb", "4e", 0, 0, 0.3315], ["O", "4f", 0.3097, 0.3097, 0], ["O", "8j", 0.2976, 0.2976, 0.3262]], "relaxed_in": "r²SCAN+U (U = 2.4 eV on Ni)", "starting_structure": "a calculated one from the Materials Project"}, "ground_state": {"method": "r²SCAN+U", "program": "dft", "energy_above_hull_meV_per_atom": 30}, "notes_on_the_results": {"notes": ["By their coarse meshes of k-points, the list's energies can be several meV off.", "The crystal lies 30 meV per atom above another structure of this formula, a measured one (COD 2002316) in space group Pbcn.", "Spins are opposed in half of the Ni–Ni pairs at 4.73 Å and in half at 5.65 Å. The spins form (100) layers 2.4 Å apart, two up and two down.", "This is the lowest state found from six collinear starts. The list's distances and energies, per Ni, are from rougher runs with fewer k-points, on the structure relaxed from parallel spins. With the full k-points, and relaxed only where that promised a gain, this state lies 4.2 meV per Ni below parallel spins. Relaxing this order promised next to no gain, so its structure is the one to which the parallel start relaxed. The list leaves out the state without moments, which lies at +2394."]}}